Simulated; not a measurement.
{"material": "β-Al₁.₅Ga₀.₅O₃/β-Al₀.₇₅Ga₁.₂₅O₃ on β-Al₀.₇₅Ga₁.₂₅O₃(001)", "family": "junctions of β-Ga₂O₃'s alloys", "design": {"substrate": "beta-Al0.75Ga1.25O3", "face": "001", "first": "beta-Al1.5Ga0.5O3", "second": "beta-Al0.75Ga1.25O3"}, "junction": "β-Al₁.₅Ga₀.₅O₃/β-Al₀.₇₅Ga₁.₂₅O₃ on β-Al₀.₇₅Ga₁.₂₅O₃(001)", "structure": "β-gallia", "substrate": "β-Al₀.₇₅Ga₁.₂₅O₃", "face": "(001)", "method": {"program": "dft", "version": "0.2.0 for most permittivities and relaxations of superlattices", "settings": "PAW at 520 eV. Each layer is relaxed in r²SCAN as a strained bulk crystal. Its band edges are those of a dielectric-dependent hybrid, which is PBE0 with its share of exact exchange set once to the inverse of the layer's electronic permittivity in r²SCAN. r²SCAN adds the shifts from a finer k-mesh and from spin–orbit coupling. The potentials at the atoms of an r²SCAN superlattice line up the two layers, whose middles are held while the interfaces relax, and the barriers are the mean of its two interfaces'."}, "check_against_measurements": {"summary": "The barrier for electrons was compared with 10 measured junctions of β-(Al,Ga)₂O₃ on β-Ga₂O₃ (Bhuiyan et al., 2020, 2021 and 2023; Wakabayashi et al., 2018), each a valence offset from photoemission plus measured gaps, with up to 52% Al, which was rounded to eighths. Its mean error was 0.07 eV in a value and 0.12 eV in a change between two junctions, but nine of the ten come from one laboratory and are uncertain by 0.15 to 0.2 eV, and four are on (100), which isn't offered here since its calculated value depends by up to 0.2 eV on where the alloy's cell is cut. The barrier for holes, on which the type of alignment rests, failed its check, and the face's effect, alloys with In or more Al, other substrates and the gaps are unchecked.", "properties": {"barrier for electrons": {"bar": "met", "least_change_taken_as_resolved": "0.2 eV"}}, "failed": {"barrier for holes": "an error in a change of 0.133 eV, against a bar of 0.06 and 0.125 for predicting no change"}}, "warnings": "An alloy is one small ordered cell, the interfaces are undoped, and the atoms don't vibrate. Whether a layer could be grown, or would relax its strain, separate or take another structure, is untested.", "definitions": "The barrier for electrons is the second layer's conduction edge less the first's, and that for holes is the first's valence edge less the second's. Of the four methods, the last is the result, and the only one that the check against measurements speaks of. The substrate only sets the lattice in the plane. Strain is positive under tension, against a lattice that in an alloy is interpolated linearly between calculated ones.", "barriers_from_the_first_layer_into_the_second_eV": {"r²SCAN": {"electrons": -0.616, "holes": -0.0}, "HSE06": {"electrons": -0.573, "holes": -0.038}, "dielectric-dependent hybrid": {"electrons": -0.669, "holes": -0.225}, "that hybrid with spin–orbit coupling": {"electrons": -0.669, "holes": -0.225}}, "calculated_alignment": "straddling (type I)", "layers": [{"material": "β-Al₁.₅Ga₀.₅O₃", "is_an_ordered_model_of_an_alloy": true, "strains_along_the_cell_vectors_in_the_plane_percent": [1.4, 1.67], "principal_strains_in_the_plane_percent": [1.4, 1.67], "strain_along_the_growth_percent": -0.86, "mean_bonds_A": {"Al–O": 1.944, "Al–O in tetrahedra": 1.78, "Ga–O in tetrahedra": 1.847}, "electronic_permittivity_r2scan": 3.17, "share_of_exact_exchange": 0.315, "orbitals_of_the_edges_r2scan": {"valence": {"O 2p": 0.98, "Al 3p": 0.01}, "conduction": {"O 2s": 0.299, "O 2p": 0.083, "Al 3s": 0.267, "Al 3p": 0.015, "Ga 4s": 0.335}}, "gap_eV": {"r²SCAN": 4.273, "HSE06": 5.401, "dielectric-dependent hybrid": 6.831, "that hybrid with spin–orbit coupling": 6.831}, "structure_before_relaxing_A": {"symbols": ["O", "O", "O", "O", "O", "O", "O", "O", "O", "O", "O", "O", "Al", "Al", "Al", "Al", "Al", "Ga", "Al", "Ga"], "cell": [[12.086, 0.0, 0.0], [0.0, 2.991, 0.0], [-1.357466, 0.0, 5.448954]], "positions": [[1.844869, 0.0, 0.599385], [7.887869, 1.4955, 0.599385], [5.645787, 0.0, 1.400381], [11.688787, 1.4955, 1.400381], [9.401909, 0.0, 2.381193], [3.358909, 1.4955, 2.381193], [1.326625, 0.0, 3.067761], [7.369625, 1.4955, 3.067761], [5.082747, 0.0, 4.048573], [-0.960253, 1.4955, 4.048573], [8.883665, 0.0, 4.849569], [2.840665, 1.4955, 4.849569], [7.550516, 0.0, 1.710972], [1.507516, 1.4955, 1.710972], [3.178018, 0.0, 3.737983], [9.221018, 1.4955, 3.737983], [10.71998, 0.0, 1.117036], [4.67698, 1.4955, 1.117036], [0.008555, 0.0, 4.331919], [6.051555, 1.4955, 4.331919]]}, "structure_after_relaxing_A": {"symbols": ["O", "O", "O", "O", "O", "O", "O", "O", "O", "O", "O", "O", "Al", "Al", "Al", "Al", "Al", "Ga", "Al", "Ga"], "cell": [[12.086, 0.0, 0.0], [0.0, 2.991, 0.0], [-1.40108, 0.0, 5.451554]], "positions": [[1.719685, -0.0, 0.593636], [7.866625, 1.4955, 0.626376], [5.71832, -0.0, 1.434196], [11.655833, 1.4955, 1.407051], [9.413215, 0.0, 2.354946], [3.263299, 1.4955, 2.364561], [1.271705, -0.0, 3.096608], [7.421621, 1.4955, 3.086993], [4.9666, 0.0, 4.017358], [-0.970913, 1.4955, 4.044503], [8.965235, -0.0, 4.857918], [2.818295, 1.4955, 4.825178], [7.574463, 0.0, 1.736188], [1.429819, 1.4955, 1.710474], [3.110457, -0.0, 3.715366], [9.255101, 1.4955, 3.74108], [10.740918, -0.0, 1.126774], [4.684385, 1.4955, 1.13919], [-0.055998, 0.0, 4.32478], [6.000535, 1.4955, 4.312364]]}}, {"material": "β-Al₀.₇₅Ga₁.₂₅O₃", "is_an_ordered_model_of_an_alloy": true, "strains_along_the_cell_vectors_in_the_plane_percent": [0.0, 0.0], "principal_strains_in_the_plane_percent": [-0.0, 0.0], "strain_along_the_growth_percent": -0.12, "mean_bonds_A": {"Al–O": 1.936, "Ga–O": 1.987, "Ga–O in tetrahedra": 1.843}, "electronic_permittivity_r2scan": 3.45, "share_of_exact_exchange": 0.29, "orbitals_of_the_edges_r2scan": {"valence": {"O 2p": 0.98, "Ga 4p": 0.008}, "conduction": {"O 2s": 0.309, "O 2p": 0.052, "Al 3s": 0.131, "Ga 4s": 0.496, "Ga 4p": 0.011}}, "gap_eV": {"r²SCAN": 3.657, "HSE06": 4.79, "dielectric-dependent hybrid": 5.936, "that hybrid with spin–orbit coupling": 5.937}, "structure_before_relaxing_A": {"symbols": ["O", "O", "O", "O", "O", "O", "O", "O", "O", "O", "O", "O", "Al", "Al", "Al", "Ga", "Ga", "Ga", "Ga", "Ga"], "cell": [[12.086, 0.0, 0.0], [0.0, 2.991, 0.0], [-1.378429, 0.0, 5.569971]], "positions": [[1.842563, 0.0, 0.612697], [7.885563, 1.4955, 0.612697], [5.6404, 0.0, 1.431483], [11.6834, 1.4955, 1.431483], [9.392749, 0.0, 2.434077], [3.349749, 1.4955, 2.434077], [1.314823, 0.0, 3.135894], [7.357823, 1.4955, 3.135894], [5.067172, 0.0, 4.138489], [-0.975828, 1.4955, 4.138489], [8.865009, 0.0, 4.957274], [2.822009, 1.4955, 4.957274], [7.543933, 0.0, 1.748971], [1.500933, 1.4955, 1.748971], [3.163638, 0.0, 3.821], [9.206638, 1.4955, 3.821], [10.715682, 0.0, 1.141844], [4.672682, 1.4955, 1.141844], [-0.008111, 0.0, 4.428127], [6.034889, 1.4955, 4.428127]]}, "structure_after_relaxing_A": {"symbols": ["O", "O", "O", "O", "O", "O", "O", "O", "O", "O", "O", "O", "Al", "Al", "Al", "Ga", "Ga", "Ga", "Ga", "Ga"], "cell": [[12.086, 0.0, 0.0], [0.0, 2.991, 0.0], [-1.407807, 0.0, 5.5634]], "positions": [[1.835889, -0.0, 0.670861], [7.821627, 1.4955, 0.634397], [5.668664, 0.0, 1.426288], [11.758487, 1.4955, 1.457143], [9.334858, -0.0, 2.393443], [3.313077, 1.4955, 2.437972], [1.347938, 0.0, 3.127194], [7.315649, 1.4955, 3.090827], [4.972767, -0.0, 4.112704], [-0.989107, 1.4955, 4.137924], [8.827507, -0.0, 4.968665], [2.811166, 1.4955, 4.903993], [7.50264, 0.0, 1.741779], [1.508095, 1.4955, 1.780607], [3.153061, 0.0, 3.79119], [9.191885, 1.4955, 3.804368], [10.735992, 0.0, 1.164483], [4.650844, 1.4955, 1.124134], [0.026478, 0.0, 4.449962], [5.99441, 1.4955, 4.41607]]}}], "superlattice": {"thicknesses_A": {"β-Al₀.₇₅Ga₁.₂₅O₃": 13.9, "β-Al₁.₅Ga₀.₅O₃": 13.6}, "atoms_held": [1, 4, 7, 10, 13, 16, 19, 21, 23, 25, 26, 28, 31, 34, 37, 39, 41, 44, 46, 48, 51, 53, 54, 56, 58, 60, 63, 66, 69, 72, 75, 78, 80, 82, 85, 88, 91, 93, 95, 98], "structure_before_relaxing_A": {"symbols": ["O", "O", "O", "O", "O", "O", "O", "O", "O", "O", "O", "O", "O", "O", "O", "O", "O", "O", "O", "O", "O", "O", "O", "O", "O", "O", "O", "O", "O", "O", "Al", "Al", "Al", "Al", "Al", "Al", "Al", "Al", "Ga", "Ga", "Ga", "Ga", "Ga", "Ga", "Ga", "Ga", "Ga", "Ga", "Ga", "Ga", "O", "O", "O", "O", "O", "O", "O", "O", "O", "O", "O", "O", "O", "O", "O", "O", "O", "O", "O", "O", "O", "O", "O", "O", "O", "O", "O", "O", "O", "O", "Al", "Al", "Al", "Al", "Al", "Al", "Al", "Al", "Al", "Al", "Al", "Al", "Ga", "Ga", "Al", "Al", "Al", "Ga", "Ga", "Ga"], "cell": [[12.086, 0.0, 0.0], [0.0, 2.991, 0.0], [5.063782, 0.0, 27.537385]], "positions": [[1.835889, 0.0, 0.670861], [12.514082, 0.0, 6.234261], [11.106275, 0.0, 11.797661], [7.821627, 1.4955, 0.634397], [6.41382, 1.4955, 6.197797], [5.006013, 1.4955, 11.761197], [5.668664, 0.0, 1.426288], [4.260857, 0.0, 6.989688], [2.85305, 0.0, 12.553088], [11.758487, 1.4955, 1.457143], [10.35068, 1.4955, 7.020543], [8.942873, 1.4955, 12.583943], [9.334858, 0.0, 2.393443], [7.927051, 0.0, 7.956843], [6.519244, 0.0, 13.520243], [3.313077, 1.4955, 2.437972], [1.90527, 1.4955, 8.001372], [12.583463, 1.4955, 13.564772], [1.347938, 0.0, 3.127194], [12.026131, 0.0, 8.690594], [7.315649, 1.4955, 3.090827], [5.907842, 1.4955, 8.654227], [4.972767, 0.0, 4.112704], [3.56496, 0.0, 9.676104], [11.096893, 1.4955, 4.137924], [9.689086, 1.4955, 9.701324], [8.827507, 0.0, 4.968665], [7.4197, 0.0, 10.532065], [2.811166, 1.4955, 4.903993], [13.489359, 1.4955, 10.467393], [7.50264, 0.0, 1.741779], [6.094833, 0.0, 7.305179], [4.687026, 0.0, 12.868579], [1.508095, 1.4955, 1.780607], [12.186288, 1.4955, 7.344007], [10.778481, 1.4955, 12.907407], [3.153061, 0.0, 3.79119], [1.745254, 0.0, 9.35459], [9.191885, 1.4955, 3.804368], [7.784078, 1.4955, 9.367768], [10.735992, 0.0, 1.164483], [9.328185, 0.0, 6.727883], [7.920378, 0.0, 12.291283], [4.650844, 1.4955, 1.124134], [3.243037, 1.4955, 6.687534], [13.92123, 1.4955, 12.250934], [12.112478, 0.0, 4.449962], [10.704671, 0.0, 10.013362], [5.99441, 1.4955, 4.41607], [4.586603, 1.4955, 9.97947], [9.585628, 0.0, 17.227913], [8.184547, 0.0, 22.679467], [3.646567, 1.4955, 17.260653], [14.331488, 1.4955, 22.712207], [13.584263, 0.0, 18.068473], [12.183183, 0.0, 23.520027], [7.435775, 1.4955, 18.041328], [6.034696, 1.4955, 23.492882], [5.193157, 0.0, 18.989223], [15.878078, 0.0, 24.440777], [11.129242, 1.4955, 18.998838], [9.728161, 1.4955, 24.450392], [10.538728, 0.0, 14.279331], [9.137648, 0.0, 19.730885], [7.736568, 0.0, 25.182439], [4.602644, 1.4955, 14.269716], [15.287564, 1.4955, 19.72127], [13.886484, 1.4955, 25.172824], [14.233623, 0.0, 15.200081], [12.832542, 0.0, 20.651635], [11.431462, 0.0, 26.103189], [8.29611, 1.4955, 15.227226], [6.895029, 1.4955, 20.67878], [5.493949, 1.4955, 26.130334], [6.146258, 0.0, 16.040641], [4.745178, 0.0, 21.492195], [15.430098, 0.0, 26.943749], [12.085318, 1.4955, 16.007901], [10.684238, 1.4955, 21.459455], [9.283157, 1.4955, 26.911009], [15.440406, 0.0, 18.370465], [14.039326, 0.0, 23.822019], [9.295762, 1.4955, 18.344751], [7.894681, 1.4955, 23.796305], [12.37748, 0.0, 14.898089], [10.9764, 0.0, 20.349643], [9.57532, 0.0, 25.801197], [6.436124, 1.4955, 14.923803], [5.035044, 1.4955, 20.375357], [15.719964, 1.4955, 25.826911], [6.52086, 0.0, 17.761051], [5.11978, 0.0, 23.212605], [12.550328, 1.4955, 17.773467], [11.149248, 1.4955, 23.225021], [9.211024, 0.0, 15.507503], [7.809944, 0.0, 20.959057], [6.408864, 0.0, 26.410611], [3.181558, 1.4955, 15.495087], [13.866478, 1.4955, 20.946641], [12.465398, 1.4955, 26.398195]]}, "structure_after_relaxing_A": {"symbols": ["O", "O", "O", "O", "O", "O", "O", "O", "O", "O", "O", "O", "O", "O", "O", "O", "O", "O", "O", "O", "O", "O", "O", "O", "O", "O", "O", "O", "O", "O", "Al", "Al", "Al", "Al", "Al", "Al", "Al", "Al", "Ga", "Ga", "Ga", "Ga", "Ga", "Ga", "Ga", "Ga", "Ga", "Ga", "Ga", "Ga", "O", "O", "O", "O", "O", "O", "O", "O", "O", "O", "O", "O", "O", "O", "O", "O", "O", "O", "O", "O", "O", "O", "O", "O", "O", "O", "O", "O", "O", "O", "Al", "Al", "Al", "Al", "Al", "Al", "Al", "Al", "Al", "Al", "Al", "Al", "Ga", "Ga", "Al", "Al", "Al", "Ga", "Ga", "Ga"], "cell": [[12.086, 0.0, 0.0], [0.0, 2.991, 0.0], [5.063782, 0.0, 27.537385]], "positions": [[1.772399, -0.0, 0.620286], [12.514082, 0.0, 6.234261], [11.090541, -0.0, 11.803428], [7.841017, 1.4955, 0.647022], [6.41382, 1.4955, 6.197797], [5.027919, 1.4955, 11.768789], [5.684666, 0.0, 1.440831], [4.260857, 0.0, 6.989688], [2.875699, 0.0, 12.566649], [11.738966, 1.4955, 1.487305], [10.35068, 1.4955, 7.020543], [8.931993, 1.4955, 12.553314], [9.337576, 0.0, 2.395649], [7.927051, 0.0, 7.956843], [6.546448, 0.0, 13.559538], [3.299363, 1.4955, 2.424362], [1.90527, 1.4955, 8.001372], [12.563106, 1.4955, 13.551109], [1.344407, -0.0, 3.122397], [12.026131, 0.0, 8.690594], [7.321197, 1.4955, 3.098798], [5.907842, 1.4955, 8.654227], [4.968699, -0.0, 4.107001], [3.56496, 0.0, 9.676104], [11.094243, 1.4955, 4.154409], [9.689086, 1.4955, 9.701324], [8.827507, 0.0, 4.968665], [7.406796, -0.0, 10.526883], [2.811166, 1.4955, 4.903993], [13.494859, 1.4955, 10.475287], [7.514182, 0.0, 1.757557], [6.094833, 0.0, 7.305179], [4.724727, 0.0, 12.884349], [1.492475, 1.4955, 1.754035], [12.186288, 1.4955, 7.344007], [10.755167, 1.4955, 12.90708], [3.140422, -0.0, 3.786699], [1.745254, 0.0, 9.35459], [9.199464, 1.4955, 3.808065], [7.784078, 1.4955, 9.367768], [10.733605, -0.0, 1.157562], [9.328185, 0.0, 6.727883], [7.905611, -0.0, 12.283541], [4.664928, 1.4955, 1.149838], [3.243037, 1.4955, 6.687534], [13.931847, 1.4955, 12.257863], [12.112478, 0.0, 4.449962], [10.703175, -0.0, 10.014889], [5.99441, 1.4955, 4.41607], [4.590485, 1.4955, 9.983846], [9.578538, -0.0, 17.218427], [8.184547, 0.0, 22.679467], [3.647452, 1.4955, 17.260713], [14.331488, 1.4955, 22.712207], [13.584263, 0.0, 18.068473], [12.18151, 0.0, 23.515864], [7.435775, 1.4955, 18.041328], [6.032326, 1.4955, 23.499506], [5.193157, 0.0, 18.989223], [15.880477, -0.0, 24.439186], [11.129242, 1.4955, 18.998838], [9.729543, 1.4955, 24.453348], [10.56095, -0.0, 14.281986], [9.137648, 0.0, 19.730885], [7.736184, 0.0, 25.187874], [4.580973, 1.4955, 14.246729], [15.287564, 1.4955, 19.72127], [13.882259, 1.4955, 25.167974], [14.246037, -0.0, 15.197158], [12.832542, 0.0, 20.651635], [11.435092, 0.0, 26.105895], [8.289866, 1.4955, 15.198276], [6.895029, 1.4955, 20.67878], [5.499935, 1.4955, 26.162026], [6.132796, -0.0, 16.044149], [4.745178, 0.0, 21.492195], [15.411168, -0.0, 26.9083], [12.100537, 1.4955, 16.006983], [10.684238, 1.4955, 21.459455], [9.280145, 1.4955, 26.914632], [15.440406, 0.0, 18.370465], [14.032195, -0.0, 23.823402], [9.295762, 1.4955, 18.344751], [7.895722, 1.4955, 23.802536], [12.402467, -0.0, 14.901895], [10.9764, 0.0, 20.349643], [9.578033, -0.0, 25.808954], [6.412073, 1.4955, 14.923572], [5.035044, 1.4955, 20.375357], [15.725876, 1.4955, 25.811269], [6.51968, -0.0, 17.762888], [5.11978, 0.0, 23.212605], [12.552165, 1.4955, 17.774789], [11.149248, 1.4955, 23.225021], [9.210548, -0.0, 15.492724], [7.809944, 0.0, 20.959057], [6.425711, -0.0, 26.439928], [3.185038, 1.4955, 15.49315], [13.866478, 1.4955, 20.946641], [12.468135, 1.4955, 26.410896]]}}, "run_times": ["r²SCAN relaxation of a strained layer in the DFT code (20 atoms): 17 s on 16 vCPUs (AMD EPYC).", "r²SCAN bands and permittivity of a strained layer in the DFT code (20 atoms): 192 s on 16 vCPUs (AMD EPYC).", "r²SCAN, HSE06, dielectric-dependent hybrid and spin–orbit levels of a strained layer in the DFT code (20 atoms): 55 s on 16 vCPUs (AMD EPYC).", "r²SCAN relaxation of a strained layer in the DFT code (20 atoms): 31 s on 16 vCPUs (AMD EPYC).", "r²SCAN bands and permittivity of a strained layer in the DFT code (20 atoms): 77 s on 16 vCPUs (AMD EPYC).", "r²SCAN, HSE06, dielectric-dependent hybrid and spin–orbit levels of a strained layer in the DFT code (20 atoms): 105 s on 16 vCPUs (Intel Xeon).", "r²SCAN relaxation of the superlattice (100 atoms): 61 s on 16 vCPUs (AMD EPYC)."]}